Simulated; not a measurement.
{"formula": "AuInS2", "space_group": "Pccm", "property": "effective masses", "method": {"name": "r²SCAN+rVV10 without spin–orbit coupling or phonons, as the bare bands' conductivity masses, averaged over each edge's carriers at 300 K", "program": "The DFT code and BoltzTraP2 26.3.1", "known_error": "In our tests against HSE06 with spin–orbit coupling, r²SCAN's mean masses were 8% off for the electrons of 12 semiconductors and 13% off for the holes of nine, which were mostly too light."}, "notes": ["The layers lie in the bc plane.", "A carrier's mass is the harmonic mean over directions.", "The distance to the next band is the least at one k-point, among the states within 0.1 eV of the edge.", "Spin–orbit coupling on its heavy atoms can change the masses markedly.", "Coordinates of k are in the reciprocal axes of the conventional cell.", "The remaining notes are on the crystal's structure and ground state.", "The gap in r²SCAN+rVV10 is typically 20 to 30% too narrow, by our tests."], "structure": {"cell": {"a": 4.32, "b": 6.647, "c": 6.628}, "sites": [["Au", "2a", 0, 0, 0], ["In", "2g", 0, 0.5, 0.25], ["S", "4q", 0.2929, 0.2898, 0]], "relaxed_in": "r²SCAN+rVV10", "starting_structure": "a calculated one from the Alexandria database"}, "values": {"electron_mass_mₑ": 0.33, "electron_masses_by_direction_mₑ": {"along c": 0.23, "along b": 0.27, "along a": 1.0}, "electron_mass_within_layers_mₑ": 0.25, "electron_density_of_states_mass_mₑ": 0.39, "effective_density_of_conduction_states_at_300_K_per_cm3": 6.1e+18, "conduction_bottom_at": "Γ", "distance_to_the_next_conduction_band_eV": 0.23, "hole_mass_mₑ": 0.53, "hole_masses_by_direction_mₑ": {"along c": 0.38, "along a": 0.54, "along b": 0.85}, "hole_mass_within_layers_mₑ": 0.53, "hole_density_of_states_mass_mₑ": 0.54, "effective_density_of_valence_states_at_300_K_per_cm3": 1e+19, "valence_top_at": "zone-boundary point k = (0, 0.5, 0)", "distance_to_the_next_valence_band_eV": 0.81}, "ground_state": {"method": "r²SCAN+rVV10", "program": "dft", "energy_above_hull_meV_per_atom": 34, "magnetic_order": "none"}, "notes_on_the_results": {"notes": ["The remaining notes are on the crystal's structure and ground state.", "The crystal lies 34 meV per atom above another structure of this formula, one from OQMD in space group R-3m."]}, "run_times": {"this_property": ["r²SCAN+rVV10 single point with band energies (8 atoms, 54 k-points, bands at 60 k-points): 14 s on 4 vCPUs (AMD EPYC).", "r²SCAN+rVV10 single point with band energies, 5 runs (8 atoms, 54 k-points): from 7 s (bands at 182 k-points) to 10 s (bands at 320 k-points) on 16 vCPUs (AMD EPYC), summing to 40 s.", "BoltzTraP2, band interpolation and Boltzmann transport (8 atoms, 3 bands, 629 irreducible k-points): 18 s on 4 vCPUs (AMD EPYC).", "Together these used 13 vCPU-minutes."]}}